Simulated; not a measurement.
{"formula": "TaGe", "space_group": "Immm", "property": "orbital make-up of the electronic states", "method": {"name": "r²SCAN, with Löwdin's projections of the states", "program": "our DFT code", "known_error": "In our tests on 61 crystals, our DFT code and VASP agreed within 0.05 eV on a centre and 1 point on a share nine times in ten, but another choice of orbitals often changes a share by 10 to 60% of itself, and typically moves a centre by 0.1 eV, or by 0.3 for an early metal's d and 0.7 for a metal's p."}, "notes": ["Our DFT code projects the states on free atoms' orbitals, made orthogonal by Löwdin's method, and our own script averages over energy, so counts and shares are approximate.", "A shell's centre is the mean energy of the middle 80% of its filled states, over all its element's atoms, and its marks are the means around their 10% and 90% points. Its count includes its share of the bonds, so a formally empty shell has one too.", "Energies are from the Fermi level, and states are counted down to −17 eV. A shell may have gaps between its marks, so its centre is a mean and needn't be a level. Weight in a distant band can pull a mark far out, and the centre too.", "Densities of states are of both spins, and are converged to about 5%, except beside narrow peaks and in dips. Those at the Fermi level are averaged over about 0.1 eV, so beside a steep edge they take in its tail.", "The rest of the states lies in shells that aren't named, such as most elements' outer s, or in no orbital, as between the atoms. Most metals' empty p shells aren't projected on, so their neighbours' counts and shares take in part of that weight.", "These states are calculated without spin–orbit coupling, which would split Ta 5d."], "caution": "The crystal's structure or ground state is in some doubt; see the notes after the results.", "values": {"filled_shells": {"Ta 5d": {"electrons_per_atom": 4.1, "centre_eV": -2.33, "lower_mark_eV": -6.4, "upper_mark_eV": -0.7}, "Ge 4s": {"electrons_per_atom": 1.3, "centre_eV": -9.44, "lower_mark_eV": -11.7, "upper_mark_eV": -4.6}, "Ge 4p": {"electrons_per_atom": 2.9, "centre_eV": -3.76, "lower_mark_eV": -8.0, "upper_mark_eV": -1.5}}, "states_at_the_fermi_level_per_eV_per_atom": 0.21, "mean_states_per_eV_per_atom_in_ranges_from_the_fermi_level": {"−1.5 to 0 eV": 0.62, "−0.3 to 0 eV": 0.24, "0 to 0.3 eV": 0.18, "0 to 1.5 eV": 0.42}, "shares_at_the_fermi_level_percent": {"Ta 5d": 86, "Ge 4p": 11, "Ge 4s": 1, "the rest": 3}, "states_at_the_fermi_level_per_eV_per_atom_of_its_element": {"Ta 5d": 0.36, "Ge 4s": 0.004, "Ge 4p": 0.046}}, "structure": {"cell": {"a": 3.421, "b": 5.156, "c": 7.874}, "sites": [["Ta", "4i", 0, 0, 0.3043], ["Ge", "4g", 0, 0.2377, 0]], "relaxed_in": "r²SCAN", "starting_structure": "a calculated one from the Alexandria database"}, "ground_state": {"method": "r²SCAN", "program": "our DFT code", "energy_above_hull_meV_per_atom": 89, "magnetic_order": "none"}, "notes_on_the_results": {"notes": ["Within 1.5 eV of the Fermi level the density of states, per eV and atom and averaged over about 0.1 eV, is highest (0.98) at −1.30 eV. Within 1.5 eV of the Fermi level it is lowest (0.17) at +0.15 eV.", "The remaining notes are on the crystal's structure and ground state.", "Another structure of this formula, one from Alexandria in space group P2_13, lies 71 meV per atom below the crystal."]}, "run_times": {"this_property": ["Our DFT code, r²SCAN single point with density of states (4 atoms, 12×12×12 k-mesh, 23×23×23 k-mesh for the density of states): 18 s on 16 vCPUs (AMD EPYC)."]}}